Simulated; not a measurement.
{"formula": "Nb2VIr", "space_group": "P4_2/mmc", "property": "Mössbauer parameters", "of": {"nucleus": "193Ir"}, "method": {"name": "r²SCAN", "program": "dft", "known_error": "These runs use the DFT code's usual PAW data, as the ground state did."}, "notes": ["The hyperfine field rests on the calculated magnetic order, leaves out its orbital and dipolar parts, which can be as large, and isn't given as a value. It has hardly been tested at this nucleus, and may be several times off.", "Spin–orbit coupling is left out, which can move the gradients at and beside Ir. In our tests it moved some heavy elements' by next to nothing, and Bi's in Bi₂Se₃ by over half.", "The gradients are those of the magnetic state, whose order, uneven filling of the orbitals or slight distortion can give a site a gradient or an asymmetry that the structure's symmetry forbids."], "caution": "The crystal's structure or ground state is in some doubt; see the notes after the results.", "structure": {"cell": {"a": 5.054, "c": 5.012}, "sites": [["Nb", "4j", 0.2522, 0, 0], ["V", "2f", 0.5, 0.5, 0.25], ["Ir", "2c", 0, 0.5, 0]], "relaxed_in": "r²SCAN", "starting_structure": "a calculated one from the Open Quantum Materials Database"}, "values": {"sites": {"Ir": {"isomer_shift_mm_per_s": 1.82, "quadrupole_splitting_mm_per_s": -0.57, "Vzz_1e21_V_per_m2": -3.65, "asymmetry": 0.21, "Vzz_axis": "at right angles to c", "contact_hyperfine_field_T": null}}}, "ground_state": {"method": "r²SCAN", "program": "dft", "energy_above_hull_meV_per_atom": 76, "magnetic_order": "antiferromagnetic", "kind_of_order_is_decided_in_this_method": false}, "notes_on_the_results": {"notes": ["The parameters are for atoms at rest. Velocities are for the γ ray of 73 keV. The splitting has the sign of eQVzz, for the ground level's tabulated quadrupole moment Q of +751 mb (Stone, IAEA, INDC(NDS)-0833, 2021).", "At Ir the calculation gives a contact hyperfine field of zero.", "By Löwdin's projections in the DFT code, Ir's d orbitals hold 7.83 electrons, and dxy + dx²−y² − (dxz + dyz)/2 − dz² is −0.03, with z along the axis of Vzz. These counts move charge from anions to cations, so they compare only between sites with like neighbours, and to about 0.03 electron. A positive imbalance makes Vzz more positive, but uneven p orbitals, which aren't counted, often outweigh it.", "The isomer shift is against Ir metal, from the density at the nucleus by a straight line that is fitted to the measured shifts of 7 sites. So few sites make the known error itself unsure, and five of them are complex ions, which we calculated in salts of our own choice.", "The remaining notes are on the crystal's structure and ground state.", "The magnetic order is undecided, since the lowest states are too close to rank with confidence. Only some starts reach its moments, and DFT often gives such a metal moments that the real one lacks, so this one's may not be real."]}, "run_times": {"this_property": ["r²SCAN single point with electric field gradients (8 atoms, 3,136 k-points, spin-polarised): 2.9 min on 16 vCPUs (Intel Xeon).", "r²SCAN single point with electric field gradients on a coarser k-mesh as a check (8 atoms, 1,458 k-points, spin-polarised): 5.9 min on 4 vCPUs (Intel Xeon).", "r²SCAN single point (8 atoms, 686 k-points, spin-polarised): 3.9 min on 4 vCPUs (Intel Xeon).", "Together these used 85 vCPU-minutes."]}}